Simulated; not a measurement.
{"formula": "La2Pt4Ga3Si", "space_group": "P-4m2", "property": "relaxed structure and formation energy", "method": {"name": "r²SCAN", "program": "our DFT code", "known_error": "On alloys and other crystals with few anions or none in our tests, it missed measured formation enthalpies by 0.05 eV per atom and volumes by 1.5% on average. Its competing phases and elements may have used any of our builds. Put on one zero, their energies agreed within 0.13 meV per atom in nine of ten, but about one magnetic run in fifty ended in another state."}, "notes": ["A learned potential took the relaxation's first steps, and DFT finished it. No distortion of lower symmetry was looked for, except any that an order of spins or orbitals brings, so the crystal may be unstable against one.", "The values with spin–orbit coupling rest on a further run, with no atom moved. All the others leave it out. In our tests on six compounds, our DFT code and VASP differed by 0.01 eV per atom on average in the coupling's effect on the formation energy.", "The hull is built from a list of measured and predicted phases of these elements, in the same method. Most of those were relaxed by a learned potential and then loosely by DFT, which in a few left the potential's cell as it was.", "In our tests the cohesive energies of 22 transition metals missed by 0.4 eV per atom on average, and a compound carries its elements' errors in proportion.", "The states at the Fermi level are averaged over about 0.1 eV.", "A label such as Pt1 counts that element's sites, in the structure's order.", "The formation energy is relative to double hcp La, fcc Pt, α-Ga and diamond Si.", "Our list of phases has no other structure of this formula, so none was compared."], "caution": "Some of these results are doubtful; see the notes after them.", "values": {"formation_energy_eV_per_atom": -1.096, "energy_above_hull_meV_per_atom": 18, "cohesive_energy_eV_per_atom": 5.47, "band_gap_eV": 0.0, "states_at_fermi_level_per_eV_per_atom": 0.53, "unenhanced_sommerfeld_coefficient_mJ_per_K2_per_mol_of_atoms": 1.24, "density_g_per_cm3": 11.19, "volume_Å3_per_atom": 19.22, "magnetic_order": "none", "formation_energy_with_spin_orbit_eV_per_atom": -1.079, "band_gap_with_spin_orbit_eV": 0.0, "states_at_fermi_level_with_spin_orbit_per_eV_per_atom": 0.54, "dimensions_of_bonding": 3, "is_polar": false, "nearest_neighbours_Å": {"Pt–Ga": 2.5, "Pt–Si": 2.5, "La–Ga": 3.29}, "neighbours": {"La": "6 Ga (2 at 3.29 and 4 at 3.33 Å), 2 Si at 3.29 Å and 8 Pt (4 at 3.32 and 4 at 3.40 Å)", "Pt1 and Pt2": "4 Ga at 2.54 Å, 4 Pt at 3.07 Å and 4 La at 3.40 Å [distorted cuboctahedron]", "Pt3": "3 Ga (2 at 2.50 and 1 at 2.53 Å), 2 Si at 2.50 Å and 4 La at 3.32 Å", "Ga1": "4 Pt at 2.50 Å, 4 Si at 3.07 Å and 4 La at 3.29 Å", "Ga2": "5 Pt (1 at 2.53 and 4 at 2.54 Å) and 4 La at 3.33 Å", "Si": "4 Pt at 2.50 Å, 4 Ga at 3.07 Å and 4 La at 3.29 Å"}, "lowest_mixture_of_other_formulas": [{"formula": "LaPt2Ga2", "space_group": "P4/nmm", "share_of_atoms": 0.5, "formation_energy_eV_per_atom": -1.074, "structure_is_by_analogy": true}, {"formula": "LaPt2GaSi", "space_group": "P4/nmm", "share_of_atoms": 0.5, "formation_energy_eV_per_atom": -1.153, "structure_is_from": "OQMD"}], "energy_above_that_mixture_meV_per_atom": 18}, "structure": {"cell": {"a": 4.348, "c": 10.167}, "sites": [["La", "2g", 0, 0.5, 0.2566], ["Pt", "1a", 0, 0, 0], ["Pt", "1b", 0.5, 0.5, 0], ["Pt", "2g", 0, 0.5, 0.6214], ["Ga", "1c", 0.5, 0.5, 0.5], ["Ga", "2g", 0, 0.5, 0.87], ["Si", "1d", 0, 0, 0.5]], "relaxed_in": "r²SCAN", "before_relaxation": {"source": "a calculated one from the Alexandria database", "space_group": "P-4m2", "cell": {"a": 4.362, "c": 10.269}, "sites": [["La", "2g", 0, 0.5, 0.2572], ["Pt", "1a", 0, 0, 0], ["Pt", "1b", 0.5, 0.5, 0], ["Pt", "2g", 0, 0.5, 0.622], ["Ga", "1c", 0.5, 0.5, 0.5], ["Ga", "2g", 0, 0.5, 0.869], ["Si", "1d", 0, 0, 0.5]]}}, "notes_on_the_results": {"notes": ["In a separate calculation of its elastic constants at 0 K, a strain lowered the structure's energy, so it came out mechanically unstable. These values are for it undistorted.", "No lower state came from starting with parallel or opposed spins."]}, "run_times": {"relaxation_and_ground_state": ["The learned potential PET-MAD, first guess at the structure, which DFT may not use (10 atoms): 14 s on 4 vCPUs (AMD EPYC).", "Our DFT code, r²SCAN single point, 9 runs (10 atoms): from 13 s (196 k-points, light settings) to 31 s (486 k-points) on 4 vCPUs (AMD EPYC), summing to 3.2 min.", "Our DFT code, r²SCAN single point, 3 runs (20 atoms, spin-polarised, light settings): from 14 s (98 k-points) to 33 s (128 k-points) on 16 vCPUs (AMD EPYC), summing to 68 s.", "Our DFT code, r²SCAN relaxation (10 atoms, 196 k-points, 7 steps): 37 s on 4 vCPUs (AMD EPYC).", "Our DFT code, r²SCAN relaxation (10 atoms, 486 k-points, 5 steps): 20 s on 16 vCPUs (AMD EPYC).", "Our DFT code, r²SCAN single point with band energies (10 atoms, 256 k-points, bands at 126 k-points): 15 s on 16 vCPUs (AMD EPYC).", "Our DFT code, r²SCAN single point with density of states (10 atoms, 147 k-points, 1,176-point k-mesh for the density of states): 12 s on 16 vCPUs (AMD EPYC).", "Our DFT code, r²SCAN+SOC single point with density of states (10 atoms, 147 k-points, 1,176-point k-mesh for the density of states): 42 s on 16 vCPUs (AMD EPYC).", "Together these used 58 vCPU-minutes."]}}